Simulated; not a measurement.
{"formula": "BaPrSn2S6", "space_group": "Pmc2_1", "property": "effective masses", "method": {"name": "r²SCAN without spin–orbit coupling or phonons, as the bare bands' conductivity masses, averaged over each edge's carriers at 300 K", "program": "Our DFT code and BoltzTraP2 26.3.1"}, "notes": ["A carrier's mass is the harmonic mean over directions.", "The distance to the next band is the least at one k-point, among the states within 0.1 eV of the edge.", "A density-of-states mass gives the effective density of states at 300 K, and can lie under the conductivity mass where a band isn't parabolic.", "Real 4f levels, which are left out, can lie within the gap, and then take the place of a band edge.", "The remaining notes are on the crystal's structure and ground state.", "Pr is calculated as trivalent, with its 4f electrons held in the core, so their moment and levels are left out. Its PAW file is pslibrary's, regenerated with an added f projector that was set by agreement with VASP.", "The ground state's values with spin–orbit coupling are our DFT code's without it, plus the changes that VASP finds in r²SCAN, since our DFT code can't add it with our PAW files that hold 4f electrons in the core."], "caution": "Some of these results are doubtful; see the notes after them.", "structure": {"cell": {"a": 4.037, "b": 20.239, "c": 12.05}, "sites": [["Ba", "2a", 0, 0.0796, 0], ["Ba", "2a", 0, 0.3639, 0.4368], ["Pr", "2a", 0, 0.1214, 0.365], ["Pr", "2a", 0, 0.4199, 0.0584], ["Sn", "2a", 0, 0.2514, 0.7757], ["Sn", "2b", 0.5, 0.0899, 0.6755], ["Sn", "2b", 0.5, 0.25, 0.1855], ["Sn", "2b", 0.5, 0.4231, 0.7349], ["S", "2a", 0, 0.015, 0.7403], ["S", "2a", 0, 0.1649, 0.6038], ["S", "2a", 0, 0.2584, 0.0655], ["S", "2a", 0, 0.4911, 0.7813], ["S", "2b", 0.5, 0.0423, 0.4796], ["S", "2b", 0.5, 0.1233, 0.1863], ["S", "2b", 0.5, 0.1592, 0.8472], ["S", "2b", 0.5, 0.2321, 0.3867], ["S", "2b", 0.5, 0.3176, 0.6357], ["S", "2b", 0.5, 0.3629, 0.915], ["S", "2b", 0.5, 0.3727, 0.2216], ["S", "2b", 0.5, 0.475, 0.5392]], "relaxed_in": "r²SCAN", "starting_structure": "a measured one from the Crystallography Open Database"}, "values": {"electron_mass_mₑ": 0.32, "electron_masses_by_direction_mₑ": {"along a": 0.24, "along c": 0.38, "along b": 0.38}, "electron_density_of_states_mass_mₑ": 0.31, "effective_density_of_conduction_states_at_300_K_per_cm3": 4.4e+18, "conduction_bottom_at": "Γ", "distance_to_the_next_conduction_band_eV": 0.34, "hole_mass_mₑ": 5.1, "hole_masses_by_direction_mₑ": {"along a": 3.1, "along c": 4.3, "along b": 31}, "hole_density_of_states_mass_mₑ": 4.0, "effective_density_of_valence_states_at_300_K_per_cm3": 2e+20, "valence_top_at": "Γ", "distance_to_the_next_valence_band_eV": 0.0}, "ground_state": {"method": "r²SCAN", "program": "our DFT code", "energy_above_hull_meV_per_atom": 0, "magnetic_order_without_4f_moments": "none"}, "notes_on_the_results": {"notes": ["The gap of these bands, 0.56 eV, is well under HSE06's with spin–orbit coupling, 0.97, so a light band's mass is probably too light.", "The remaining notes are on the crystal's structure and ground state.", "At its size, the gap in r²SCAN is typically 20 to 40% too narrow, by our tests, and can be under half the real one."], "on_the_method": {"known_error": "We have no test on bands as narrow as its holes', whose masses depend strongly on the functional, and whose real carriers often hop as small polarons."}}, "run_times": {"this_property": ["Our DFT code, r²SCAN single point with band energies, 7 runs (40 atoms, 24 k-points): from 18 s (bands at 1 k-point) to 4.8 min (bands at 320 k-points) on 16 vCPUs (AMD EPYC), summing to 12 min.", "BoltzTraP2, band interpolation and Boltzmann transport (40 atoms, 4 bands, 184 irreducible k-points): 4 s on 4 vCPUs (AMD EPYC).", "Together these used 3.3 vCPU-hours."]}}